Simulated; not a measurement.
{"formula": "FeSn2(CN)6", "space_group": "P-3", "property": "Seebeck coefficient against doping and temperature", "of": {"carriers": "holes"}, "method": {"name": "Boltzmann equation at a constant relaxation time, on r²SCAN's bands with spin–orbit coupling and without rVV10", "program": "The DFT code and BoltzTraP2 26.3.1", "known_error": "In our only tests with gaps over 1 eV in r²SCAN, on three oxides and TiCoSb, whose gaps reach 2.2 eV, it fell short of all 14 measured coefficients, typically by a third."}, "notes": ["BoltzTraP2 interpolated the bands from 156 k-points that symmetry leaves distinct, and misses further points near the edges by about 1 meV.", "Each mass is that of one parabolic band with as many holes and the same conductivity or Seebeck coefficient.", "The values without an axis are for grains of all orientations side by side.", "While one sign of carrier conducts, the coefficient depends on how the relaxation time changes with energy, and not on its length. The second set of values has scattering in proportion to the density of states, which in doped crystals missed measurements by more, nearly always falling short, and sometimes had the wrong sign.", "Doping only moves the Fermi level in the static crystal's bands, which is crude at 10²¹ per cm³. Phonon drag and polarons are left out, and whether the crystal can be so doped or so heated isn't calculated.", "The remaining notes are on the crystal's structure and ground state.", "The gap in r²SCAN+rVV10 is typically 20 to 30% too narrow, by our tests."], "caution": "Some of these results are doubtful; see the notes after them.", "structure": {"cell": {"a": 7.132, "c": 5.217}, "sites": [["Fe", "1a", 0, 0, 0], ["Sn", "2d", "1/3", "2/3", 0.4143], ["C", "6g", 0.0775, 0.2459, 0.8002], ["N", "6g", 0.1217, 0.4038, 0.6859]], "relaxed_in": "r²SCAN+rVV10", "starting_structure": "a calculated one from the Materials Project"}, "values": {"net_doping_per_cm3": [1e+18, 1e+19, 1e+20, 1e+21], "seebeck_coefficient_microvolt_per_K": {"300 K": [657, 459, 272, 135], "600 K": [781, 583, 386, 201], "900 K": [826, 627, 429, 234]}, "seebeck_coefficient_with_scattering_by_density_of_states_microvolt_per_K": {"300 K": [560, 363, 173, 35], "600 K": [682, 484, 289, 118], "900 K": [753, 555, 358, 173]}, "seebeck_coefficient_by_axis_microvolt_per_K": {"a": {"300 K": [669, 472, 286, 146], "600 K": [794, 596, 399, 212], "900 K": [836, 638, 440, 244]}, "c": {"300 K": [644, 446, 258, 121], "600 K": [764, 565, 369, 185], "900 K": [810, 611, 413, 219]}}, "conductivity_over_relaxation_time_1e18_per_ohm_m_s": {"300 K": [0.0096, 0.096, 0.93, 7.9], "600 K": [0.0069, 0.069, 0.68, 6.2], "900 K": [0.0054, 0.054, 0.54, 5.0]}, "conductivity_over_relaxation_time_by_axis_1e18_per_ohm_m_s": {"a": {"300 K": [0.0073, 0.073, 0.72, 6.6], "600 K": [0.0059, 0.059, 0.58, 5.5], "900 K": [0.0049, 0.049, 0.48, 4.6]}, "c": {"300 K": [0.014, 0.14, 1.4, 10], "600 K": [0.009, 0.09, 0.89, 7.7], "900 K": [0.0065, 0.065, 0.64, 5.9]}}, "fermi_level_below_the_valence_band_top_eV": {"300 K": [-0.13, -0.07, 0.0, 0.08], "600 K": [-0.33, -0.21, -0.09, 0.04], "900 K": [-0.56, -0.39, -0.21, -0.02]}, "conductivity_mass_in_electron_masses": {"300 K": [2.9, 2.9, 3.0, 3.6], "600 K": [4.1, 4.1, 4.1, 4.5], "900 K": [5.2, 5.2, 5.2, 5.6]}, "seebeck_mass_in_electron_masses": {"300 K": [3.5, 3.6, 3.8, 5.3], "600 K": [4.6, 4.6, 4.7, 4.9], "900 K": [4.4, 4.4, 4.4, 4.3]}, "highest_power_factor_over_relaxation_time_1e10_W_per_m_K2_s": {"300 K": 14, "600 K": 25, "900 K": 28}, "doping_at_that_power_factor_per_cm3": {"300 K": 1e+21, "600 K": 1e+21, "900 K": 1e+21}, "seebeck_coefficient_at_that_power_factor_microvolt_per_K": {"300 K": 135, "600 K": 201, "900 K": 234}, "gap_of_these_bands_eV": 3.74}, "ground_state": {"method": "r²SCAN+rVV10", "program": "dft", "energy_above_hull_meV_per_atom": 249, "magnetic_order": "none"}, "notes_on_the_results": {"notes": ["The bands have a gap of 3.74 eV, against a gap of 3.78 eV without spin–orbit coupling.", "Within 0.3 eV of their top, the valence bands have maxima at A (one valley), at a point near k = (0.67, −0.33, 0.24) (2 valleys, 0.08 eV lower), at a point near k = (0.67, −0.33, 0.24) (2 valleys, 0.12 eV lower) and at a point near k = (0.67, −0.33, 0.4) (2 valleys, 0.25 eV lower). Here k is in the reciprocal axes of the conventional cell. Valleys with a barrier of under 15 meV between them count as one.", "The highest power factor is sought among the dopings of 10¹⁷ to 10²¹ per cm³ that give the coefficient the carriers' own sign, and leave the Fermi level within 0.5 eV of the gap. At 300, 600 and 900 K it is still rising at one of those limits."]}, "run_times": {"this_property": ["r²SCAN single point, 2 runs (15 atoms): 7 s (48 k-points) and 16 s (162 k-points) on 4 vCPUs (Intel Xeon).", "r²SCAN single point with band energies, 2 runs (15 atoms, 48 k-points, bands at 69 k-points): 9 s each on 4 vCPUs.", "r²SCAN+SOC single point with band energies, 2 runs (15 atoms, 48 k-points): 16 s (bands at 34 k-points) and 27 s (bands at 162 k-points) on 16 vCPUs.", "BoltzTraP2, band interpolation and Boltzmann transport (15 atoms, 13 bands, 156 irreducible k-points): 4 s on 4 vCPUs (AMD EPYC).", "BoltzTraP2, band interpolation and search for valleys (15 atoms, 13 bands, 156 irreducible k-points): 2 s on 4 vCPUs (Intel Xeon).", "Together these used 15 vCPU-minutes."]}}